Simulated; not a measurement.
{"formula": "NiRuSe4", "space_group": "P2_1/c", "property": "lattice thermal conductivity", "of": {"temperature_K": 600}, "method": {"name": "the phonons' Boltzmann equation with three-phonon, four-phonon and isotope scattering but none by electrons or spins, and wave-like tunnelling between branches, on forces from r²SCAN", "program": "The DFT code, phono3py 4.13 and FourPhonon 1.3, with our own scripts for the force constants", "known_error": "In our test of r²SCAN near 300 K on 44 crystals that are bonded in three dimensions, it lay typically 13% above single crystals' measured values and 50% above polycrystals', and one in ten was off by a factor of 2. None of those was a metal or a magnet, or held hydrogen."}, "notes": ["The crystal is taken as perfectly ordered, and any mixing of its elements on one kind of site, as in a solid solution, would usually lower the conductivity, and greatly if their masses differ widely.", "The conductivity is a mean over directions, for the perfect lattice as it is at 0 K, whether or not that survives to this temperature.", "The force constants were fitted to the forces in 118 randomly displaced supercells, without the long-range forces of Born charges, for which the crystal's gap in r²SCAN is too narrow.", "The forces are those of the antiferromagnetic state that was calculated, at 0 K. Heat that the spins carry is left out, and so is their scattering of phonons. That scattering would lower the lattice's part, above all where the spins are disordered. In our test at 300 K, MnF₂, MnO and MnTe, and NiO and Fe₂O₃ with a U, came out at 0.7 to 1.4 times their measured conductivities, but Cr₂O₃ at 3.4 times.", "The strongest bonds set the cubic forces' share, which says little of a loosely held atom.", "The carriers' medians are weighted by the heat that each mode carries, and that of the free path needn't be the product of the other two. These medians follow whichever modes still carry the heat, so more scattering can raise them.", "Branches are counted from the lowest at each wavevector.", "The phonons' mesh has 729 wavevectors, and a listed mode's share of the heat is that of all its equivalent wavevectors together. The modes nearest Γ also stand for the longer waves that the mesh misses, so their shares, and those of the lowest frequencies, depend on the mesh.", "Tunnelling between branches is in the conductivity, and is left out of the shares of the heat and of the medians.", "As calculated, the crystal has no gap, or one of under 0.1 eV. Heat that electrons carry, which is most of a good metal's, is left out, and so is their scattering of phonons.", "An element's sites are numbered in the order in which the structure lists them.", "The heat capacity and the diffusivity too are the vibrations' alone.", "Wavevectors q are in the reciprocal axes of the conventional cell.", "The remaining notes are on the crystal's structure and ground state.", "r²SCAN's large moments can open a gap in a chalcogenide or pnictide of Fe, Co or Ni that is really a metal, as FeSe is, though a real gap may also be over twice as wide.", "r²SCAN can choose the wrong magnetic order, or give one to a crystal that really has none."], "structure": {"cell": {"a": 6.002, "b": 6.006, "c": 6.004, "beta": 90.21}, "sites": [["Ni", "2a", 0, 0, 0], ["Ru", "2d", 0.5, 0, 0.5], ["Se", "4e", 0.1194, 0.115, 0.3866], ["Se", "4e", 0.3871, 0.6204, 0.3789]], "relaxed_in": "r²SCAN", "starting_structure": "a calculated one, made by putting other elements into a structure from the Materials Project or the Crystallography Open Database and relaxing it with the learned potential PET-OMat"}, "values": {"conductivity_W_per_m_K": 5.0, "conductivity_by_axis_W_per_m_K": {"a": 4.5, "b": 5.3, "c": 5.3}, "principal_conductivities_W_per_m_K": [4.4, 5.3, 5.5], "isotopically_pure_conductivity_W_per_m_K": 5.2, "conductivity_in_100_nm_grains_W_per_m_K": 4.1, "conductivity_by_axis_within_one_100_nm_grain_W_per_m_K": {"a": 3.7, "b": 4.3, "c": 4.3}, "frequency_below_which_heat_is_carried_in_100_nm_grains_cm-1": {"50%": 91, "90%": 154}, "percent_of_heat_by_the_lowest_three_branches_in_100_nm_grains": 61, "lattice_thermal_diffusivity_mm2_per_s": 2.2, "isochoric_heat_capacity_MJ_per_m3_K": 2.26, "heat_carriers": {"median_free_path_nm": 16, "median_speed_km_per_s": 2.6, "median_lifetime_ps": 6.6, "percent_of_heat_capacity_that_carries_half_the_heat": 3.1}, "frequency_below_which_heat_is_carried_cm-1": {"50%": 85, "90%": 148}, "percent_of_heat_by_frequency_cm-1": {"0 to 20": 5, "20 to 40": 10, "40 to 60": 14, "60 to 80": 18, "80 to 100": 18, "100 to 120": 11, "120 to 140": 11, "140 to 160": 7, "160 to 180": 3, "over 180": 3}, "percent_of_heat_by_branch": {"1": 24, "2": 21, "3": 21, "4": 7, "5": 5, "6": 3, "7 to 36": 19}, "modes_that_carry_the_most_heat": [{"branch": 3, "at": "q = (0, 1/9, 1/9)", "equivalent_wavevectors": 4, "frequency_cm-1": 46, "speed_km_per_s": 5.1, "lifetime_ps": 15, "percent_of_heat": 1.4}, {"branch": 3, "at": "q = (1/9, 1/9, 0)", "equivalent_wavevectors": 4, "frequency_cm-1": 45, "speed_km_per_s": 5.0, "lifetime_ps": 12, "percent_of_heat": 1.0}, {"branch": 3, "at": "q = (1/9, 1/9, 1/9)", "equivalent_wavevectors": 4, "frequency_cm-1": 54, "speed_km_per_s": 4.9, "lifetime_ps": 14, "percent_of_heat": 1.0}, {"branch": 2, "at": "q = (0, 1/9, 0)", "equivalent_wavevectors": 2, "frequency_cm-1": 19, "speed_km_per_s": 3.1, "lifetime_ps": 53, "percent_of_heat": 1.0}, {"branch": 2, "at": "q = (0, 0, 1/9)", "equivalent_wavevectors": 2, "frequency_cm-1": 19, "speed_km_per_s": 3.0, "lifetime_ps": 55, "percent_of_heat": 1.0}, {"branch": 3, "at": "q = (0, 1/9, 0)", "equivalent_wavevectors": 2, "frequency_cm-1": 35, "speed_km_per_s": 5.6, "lifetime_ps": 15, "percent_of_heat": 0.9}, {"branch": 3, "at": "q = (0, 0, 1/9)", "equivalent_wavevectors": 2, "frequency_cm-1": 35, "speed_km_per_s": 5.5, "lifetime_ps": 14, "percent_of_heat": 0.8}, {"branch": 1, "at": "q = (1/9, 1/9, 0)", "equivalent_wavevectors": 4, "frequency_cm-1": 26, "speed_km_per_s": 3.0, "lifetime_ps": 26, "percent_of_heat": 0.8}], "heat_capacity_weighted_anharmonic_linewidth_percent_of_frequency": 0.95, "cubic_forces_at_classical_thermal_displacements_percent_of_harmonic": 18, "four_phonon_percent_of_heat_carrying_phonons_scattering": 13, "tunnelling_percent_of_conductivity": 4}, "ground_state": {"method": "r²SCAN", "program": "dft", "energy_above_hull_meV_per_atom": 8, "magnetic_order": "antiferromagnetic"}, "notes_on_the_results": {"notes": ["The direction of the lowest principal value lies 20° from a.", "The conductivity would be 22% higher without four-phonon scattering, and 2% higher in the relaxation-time approximation.", "Our own correction for the longest sound waves, which phono3py's mesh samples poorly, gives 7% of the conductivity.", "The grains' walls are taken to scatter every phonon. The conductivity in grains includes 0.22 W/(m K) of tunnelling, which was calculated again with the walls' scattering added to the modes' widths. The values by axis within one grain include tunnelling.", "Tunnelling isn't calculated again for the mean values without four-phonon scattering and with one isotope of each element, but is held at 0.22 W/(m K).", "By the fitted force constants, the lowest optical mode at Γ is 110 cm⁻¹, moving the atoms mostly along a, with 68% of its kinetic energy on Se (62% on Se1) and 29% on Ru; and the lowest mode of the waves that double the cell, at q = (1/2, 0, 0), is 72 cm⁻¹, moving the atoms mostly along c, with 63% of its kinetic energy on Se (58% on Se2) and 37% on Ru. A mode can be low because its atoms are heavy, so these shares needn't show which atom is held most loosely.", "A separate calculation of its harmonic spectrum, by frozen waves, found no imaginary mode at its own wavevectors."]}, "run_times": {"this_property": ["Drawing of randomly displaced supercells: 2 s on 4 vCPUs (AMD EPYC).", "r²SCAN single point, 122 runs (spin-polarised): from 33 s (36 atoms, 24 k-points) to 6.4 min (60 atoms, 18 k-points) on 16 vCPUs, summing to 3.3 h.", "phono3py and FourPhonon, phonon Boltzmann transport with three-phonon scattering and randomly sampled four-phonon processes, after a fit of force constants to given forces (12 atoms, 729 three-phonon q-points): 7.2 min on 16 vCPUs (AMD EPYC).", "Together these used 54 vCPU-hours."]}}